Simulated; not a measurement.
{"formula": "LaNiZn", "space_group": "P-62m", "property": "surface energy and work function", "of": {"face": "(1 1 -2 1)", "terminations": ["Zn, with Ni at 0.14 Å beneath it as cut", "2 Ni, with 2 La at 0.21 Å beneath it as cut"]}, "method": {"name": "r²SCAN on a slab", "program": "dft", "known_error": "In our r²SCAN tests, work functions were 0.2 eV too low on average and up to 0.7 (37 faces of 16 crystals), and five elements' mean surface energies within 21% of measurement; compounds' are untested."}, "notes": ["The slab has no spin, so any moment that Ni would take up at the face is left out.", "The surface stress is rough: in our test on one face of a metal, it went from 0.8 to 1.9 N/m with the mesh and the thickness.", "The cut breaks 13.5 La–Zn (3.25 to 3.28 Å), 10.5 La–Ni (2.92 to 3.04 Å), 7.5 Ni–Zn (2.53 to 2.90 Å), 6.0 La–La (3.76 Å) and 3.0 Zn–Zn (2.80 Å) bonds per nm², for the two new faces together.", "The slab's two sides differ, so its energy and stress are their means, and any pair of numbers is in the order of the terminations.", "The slab is bare and stoichiometric. A learned potential (PET-OMat) chose its cut and starting positions, from which r²SCAN relaxed it, with its middle held. A reconstruction may have been missed, and no other thickness was tried."], "structure": {"cell": {"a": 7.245, "c": 3.906}, "sites": [["La", "3f", 0.4189, 0, 0], ["Ni", "1a", 0, 0, 0], ["Ni", "2d", "1/3", "2/3", 0.5], ["Zn", "3g", 0.7771, 0, 0.5]], "relaxed_in": "r²SCAN", "starting_structure": "a calculated one from the Materials Project", "slab": {"atoms": 36, "thickness_A": 10.6, "surface_cell": {"a": 8.23, "b": 8.23, "gamma": 99.3}}}, "values": {"mean_surface_energy_J_per_m2": 1.02, "work_function_eV": [3.47, 2.85], "mean_tensile_surface_stress_averaged_over_directions_N_per_m": 1.0, "outer_atoms_move_out_from_slab_middle_A": [{"Zn": -0.23}, {"Ni": -0.35}]}, "ground_state": {"method": "r²SCAN", "program": "dft", "energy_above_hull_meV_per_atom": 7, "magnetic_order": "none"}, "notes_on_the_results": {"notes": ["Another cut of this face gives 1.06 J/m², as the mean of its two sides."]}, "run_times": {"this_property": ["The learned potential PET-OMat, first guess at the structure, which DFT may not use (9 atoms): 6 s on 4 vCPUs (AMD EPYC).", "The learned potential PET-OMat, screening and relaxations of candidate slabs, 3 runs (at most 112 atoms): from 36 s (1 face) to 3.3 min (10 faces) on 16 vCPUs, summing to 4.8 min.", "r²SCAN relaxation in a fixed cell, 4 runs (cell with vacuum): from 46 s (27 atoms, 25 k-points, 5 steps) to 2.3 min (36 atoms, 30 k-points, 6 steps) on 16 vCPUs, summing to 5.2 min.", "r²SCAN relaxation in a fixed cell (72 atoms, 15 k-points, cell with vacuum, 5 steps): 13 s on one H100 GPU.", "r²SCAN relaxation in a fixed cell (18 atoms, 50 k-points, cell with vacuum, 5 steps): 2.9 min on 4 vCPUs (Intel Xeon 6975P-C).", "r²SCAN single point, 5 runs: from 52 s (9 atoms, 1,088 k-points) to 8.3 min (9 atoms, 1,225 k-points) on 4 vCPUs, summing to 19 min.", "r²SCAN single point, 6 runs: from 25 s (27 atoms, 64 k-points, cell with vacuum) to 5.5 min (72 atoms, 28 k-points, cell with vacuum) on 16 vCPUs, summing to 14 min.", "Together these used 7.9 vCPU-hours and 13 s of an H100.", "These runs were for 6 cuts of its faces together."]}}